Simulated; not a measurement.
{"material": "amorphous In₉₅Ga₅ oxide", "nominal_atomic_percent": {"Ga": 2.0, "In": 38.0, "O": 60.0}, "how_its_cells_were_made": "The learned potential PET-MAD-S 1.6 cooled 6 melts of about 100 atoms (starting temperature 3300 to 3600 K) at 72 to 240 K/ps, with its pressure corrected to DFT's, to 45% of their starting temperature, and then to 300 K in a few ps. VASP, in r²SCAN+rVV10 without spin, then relaxed each glass's atoms and volume at 0 K. Springs kept the hot anions from pairing. So fast a quench leaves more disorder than a real glass has, and the composition may really crystallise or unmix.", "cell": "Number 3 of 6. One cell's values scatter about the glass's.", "atoms_in_the_cell": {"Ga": 2, "In": 38, "O": 60}, "structure": {"method": "A learned potential's quench, last relaxed in r²SCAN+rVV10 by our DFT code.", "cubic_cell_side_angstrom": 11.042, "positions_angstrom": {"Ga": [[10.75, 5.63, 9.43], [6.07, 7.72, 8.2]], "In": [[1.05, 1.46, 8.2], [7.43, 1.98, 5.3], [2.07, 4.34, 6.06], [1.9, 3.8, 10.99], [3.8, 7.3, 5.48], [5.54, 4.43, 0.21], [2.8, 0.68, 0.11], [7.72, 6.97, 10.58], [3.58, 10.18, 8.21], [7.04, 5.51, 6.41], [9.67, 10.79, 5.56], [6.51, 1.01, 10.58], [10.83, 6.15, 1.4], [3.68, 9.62, 2.99], [10.09, 4.39, 6.48], [3.0, 6.51, 1.03], [1.25, 1.23, 3.07], [6.03, 7.24, 2.43], [7.01, 10.83, 7.67], [1.29, 8.45, 9.86], [9.74, 10.37, 10.04], [9.27, 3.28, 3.16], [5.54, 4.33, 4.01], [3.91, 1.39, 5.34], [6.59, 9.79, 4.66], [9.79, 2.42, 0.09], [4.26, 2.76, 8.55], [7.42, 2.93, 8.4], [2.86, 3.88, 3.02], [5.96, 1.53, 2.4], [5.08, 8.85, 10.71], [0.7, 7.04, 4.98], [3.21, 6.15, 8.6], [8.73, 6.67, 3.76], [0.49, 9.22, 2.33], [9.5, 7.87, 7.29], [1.52, 9.96, 5.51], [8.08, 10.0, 1.94]], "O": [[9.32, 5.17, 2.43], [2.31, 2.34, 1.5], [5.88, 1.41, 8.58], [7.77, 10.6, 9.63], [2.82, 0.06, 4.23], [1.41, 6.28, 9.75], [5.83, 0.46, 5.75], [3.59, 5.17, 4.65], [5.63, 7.01, 9.86], [2.54, 2.26, 9.73], [0.67, 3.36, 7.4], [5.58, 10.58, 2.83], [6.7, 6.02, 4.13], [9.34, 2.94, 5.14], [5.78, 4.07, 9.2], [3.42, 4.36, 7.62], [7.66, 0.83, 1.29], [4.24, 8.09, 1.5], [2.1, 10.56, 1.73], [3.23, 1.19, 7.32], [6.18, 3.61, 5.97], [10.93, 4.12, 10.55], [5.04, 8.33, 4.17], [7.95, 2.7, 10.39], [3.23, 9.24, 6.43], [0.34, 0.24, 6.65], [10.55, 2.17, 2.02], [4.63, 10.84, 10.65], [10.6, 7.46, 3.1], [7.85, 7.4, 8.47], [10.55, 8.88, 8.91], [7.7, 8.46, 3.31], [9.95, 9.78, 1.01], [3.32, 8.18, 9.37], [8.17, 0.19, 4.15], [2.09, 8.35, 3.95], [5.36, 6.71, 6.87], [0.38, 5.04, 4.92], [8.38, 4.53, 7.68], [2.01, 2.67, 4.53], [10.59, 6.08, 7.72], [8.33, 1.33, 7.11], [3.55, 5.1, 10.59], [4.54, 2.49, 3.67], [10.8, 8.69, 5.82], [8.86, 6.39, 5.76], [4.47, 5.08, 2.11], [2.2, 6.57, 6.58], [1.94, 10.57, 9.49], [1.26, 7.82, 0.88], [8.06, 9.47, 6.37], [5.55, 9.46, 8.3], [1.6, 5.09, 1.74], [7.18, 2.98, 3.33], [6.86, 5.81, 1.05], [0.09, 10.68, 3.87], [5.23, 2.37, 0.62], [6.95, 8.61, 0.71], [9.74, 6.57, 10.71], [10.74, 1.12, 9.85]]}}, "density": {"method": "The volume that VASP's r²SCAN+rVV10 gave after the learned potential's quench.", "known_error": "It was 4% from the measured density (root mean square) in 45 oxide glasses and dense films.", "g_per_cm3": 6.74}, "thermal_conductivity": {"method": "Calculated by the harmonic theory of Allen and Feldman, in r²SCAN+rVV10 without spin, by our plane-wave PAW DFT code. That relaxed the cell's atoms again at its volume, to 0.003 eV/Å, and found its force constants by perturbation theory, at 500 eV and Γ. They were interpolated to 4×4×4 wavevectors, with the long-ranged forces of the Born charges. A mode's diffusivity sums its couplings to the others by the heat flux, and we gave that sum's delta function a Gaussian's standard deviation of 0.96 meV, which is four spacings of the lower half of the modes. The modes have Bose–Einstein statistics, and the structure is frozen at every temperature. Anharmonicity, the long free paths of sound waves, any electrons' heat and a film's interfaces are left out.", "known_error": "It usually reads low, and it failed its check on films. For about 55 bulk oxide glasses at room temperature, it gave a median 0.8 of the measured value, and 0.65 to 1.1 for eight in ten. About a quarter of those were measured as diffusivities, which we multiplied by our own heat capacities. For 19 oxide and nitride films the median was 0.8 too, but that range was 0.5 to 1.6, and it predicted the changes between one laboratory's films no better than assuming none. In–Zn and In–Ga–Zn oxides read 0.45 to 0.75, and no oxide of Hf or Zr could be checked. Other temperatures are nearly unchecked, and the cold values can be much lower still, as Si₃N₄'s was at 100 K.", "at_300_k_w_per_m_k": 0.752, "along_x_y_and_z_at_300_k_w_per_m_k": [0.746, 0.774, 0.736], "by_temperature_w_per_m_k": {"100 K": 0.433, "150 K": 0.563, "200 K": 0.652, "250 K": 0.711, "300 K": 0.752, "400 K": 0.8, "500 K": 0.826, "600 K": 0.841}}, "dielectric_response": {"method": "Perturbation theory in r²SCAN+rVV10 by our DFT code, on a shifted 2×2×2 mesh, with the ions' part from the harmonic modes at Γ. One soft mode can dominate that part in a cell.", "known_error": "These weren't themselves checked against measurements. In 356 oxide cells both constants were a median 2% above those of a method in VASP, whose static constant erred by about 25% against measured oxides. That one was 1.6 to 1.8 times too high for five of nine films with much La or Zr, and only 0.4 to 0.6 of the four highest measured constants, those of Nb₂O₅, SrTa₂O₆, LaLuO₃ and a bismuth borate.", "electronic_dielectric_constant": 4.54, "static_dielectric_constant": 16.6, "mean_born_charges_e": {"Ga": 2.8, "In": 3.24, "O": -2.15}}, "notes_on_the_results": {"remarks": ["3 of the 6 melts showed Bragg peaks at first, and ended amorphous only when cooled again, faster."]}, "run_times": ["r²SCAN+rVV10 relaxation, perturbation theory with a field and Allen–Feldman sums in our DFT code (100 atoms): 677 s on 16 vCPUs (AMD EPYC)."]}